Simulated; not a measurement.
{"formula": "Cu2Se3", "space_group": "Fdd2", "property": "band gap", "method": {"name": "HSE06, without phonons or spin–orbit coupling", "program": "dft", "known_error": "In our tests HSE06 closed several narrow gaps, of up to 0.3 eV, and an optical one of 0.75 eV. A zero can also be false where the real crystal has a lower symmetry."}, "notes": ["The calculation keeps the crystal's symmetry, so it could miss a gap that needs orbitals or charges to order, or atoms to pair."], "structure": {"cell": {"a": 11.18, "b": 17.885, "c": 4.232}, "sites": [["Cu", "16b", 0.11, 0.1975, 0], ["Se", "8a", 0, 0, 0.0953], ["Se", "16b", 0.0542, 0.3258, 0.1731]], "relaxed_in": "r²SCAN", "starting_structure": "a calculated one from the Alexandria database"}, "values": {"band_gap_eV": 0.0}, "ground_state": {"method": "r²SCAN", "program": "dft", "energy_above_hull_meV_per_atom": 99, "band_gap_eV": 0.0, "magnetic_order": "none"}, "run_times": {"this_property": ["HSE06 single point with band energies (10 atoms, 120 k-points, bands at 9 k-points): 5.4 min on 16 vCPUs (AMD EPYC).", "HSE06 single point (10 atoms, 120 k-points): 3.2 min on 16 vCPUs (AMD EPYC).", "Together these used 2.3 vCPU-hours."]}}